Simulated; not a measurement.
{"formula": "Ca2Pd4As3", "space_group": "I-4m2", "property": "relaxed structure and formation energy", "method": {"name": "r²SCAN", "program": "dft", "known_error": "On compounds other than oxides and halides in our tests, it missed measured formation enthalpies by 0.06 eV per atom and volumes by 1.6% on average. Its competing phases and elements may have used any of our builds. Put on one zero, their energies agreed within 0.13 meV per atom in nine of ten, but about one magnetic run in fifty ended in another state."}, "notes": ["A learned potential took the relaxation's first steps, and DFT finished it. No distortion of lower symmetry was looked for, except any that an order of spins or orbitals brings, so the crystal may be unstable against one.", "The hull is built from a list of measured and predicted phases of these elements, in the same method. Most of those were relaxed by a learned potential and then loosely by DFT, which in a few left the potential's cell as it was.", "In our tests the cohesive energies of 22 transition metals missed by 0.4 eV per atom on average, and a compound carries its elements' errors in proportion.", "The states at the Fermi level are averaged over about 0.1 eV.", "A label such as Pd1 counts that element's sites, in the structure's order.", "The formation energy is relative to fcc Ca, fcc Pd (ferromagnetic in r²SCAN, unlike the real metal; the moments lower that metal by about 10 meV per Pd atom) and black As (not its usual form).", "Our list of phases has no other structure of this formula, so none was compared."], "values": {"formation_energy_eV_per_atom": -0.86, "energy_above_hull_meV_per_atom": 9, "cohesive_energy_eV_per_atom": 4.1, "band_gap_eV": 0.0, "states_at_fermi_level_per_eV_per_atom": 0.37, "unenhanced_sommerfeld_coefficient_mJ_per_K2_per_mol_of_atoms": 0.87, "density_g_per_cm3": 6.83, "volume_Å3_per_atom": 19.73, "magnetic_order": "none", "dimensions_of_bonding": 3, "is_polar": false, "nearest_neighbours_Å": {"Pd–As": 2.38, "Ca–As": 3.17}, "neighbours": {"Ca": "6 As (4 at 3.17 and 2 at 3.22 Å) and 8 Pd (4 at 3.27, 2 at 3.30 and 2 at 3.31 Å) [CaAs₆ trigonal prism]", "Pd1": "3 As (2 at 2.38 and 1 at 2.41 Å) [PdAs₃ trigonal plane]", "Pd2": "4 As (2 at 2.57 and 2 at 2.58 Å), 4 Pd at 2.99 Å and 4 Ca (2 at 3.30 and 2 at 3.31 Å)", "As1": "4 Pd at 2.38 Å and 4 Ca at 3.22 Å", "As2": "5 Pd (1 at 2.41, 2 at 2.57 and 2 at 2.58 Å) and 4 Ca at 3.17 Å"}, "lowest_mixture_of_other_formulas": [{"formula": "CaPd3As2", "space_group": "C2/m", "share_of_atoms": 0.667, "formation_energy_eV_per_atom": -0.775, "structure_is_from": "Alexandria"}, {"formula": "CaPdAs", "space_group": "P-6m2", "share_of_atoms": 0.333, "formation_energy_eV_per_atom": -1.058, "structure_is_by_analogy": true}], "energy_above_that_mixture_meV_per_atom": 9}, "structure": {"cell": {"a": 4.226, "c": 19.886}, "sites": [["Ca", "4e", 0, 0, 0.1278], ["Pd", "4e", 0, 0, 0.3049], ["Pd", "4f", 0, 0.5, 0.0006], ["As", "2c", 0, 0.5, 0.25], ["As", "4e", 0, 0, 0.426]], "relaxed_in": "r²SCAN", "before_relaxation": {"source": "a calculated one, made by putting other elements into a structure from the Materials Project or the Crystallography Open Database and relaxing it with the learned potential PET-OMat", "space_group": "I-4m2", "cell": {"a": 4.238, "c": 20.201}, "sites": [["Ca", "4e", 0, 0, 0.1294], ["Pd", "4e", 0, 0, 0.3061], ["Pd", "4f", 0, 0.5, 0.0001], ["As", "2c", 0, 0.5, 0.25], ["As", "4e", 0, 0, 0.4265]]}}, "notes_on_the_results": {"notes": ["Through its 6 As, Ca shares faces with 2 Ca, edges with 2 Ca and 9 Pd, and corners with 8 Ca (Ca–As–Ca 125 to 141°) and 10 Pd. Through its 3 As, Pd1 shares edges with 5 Ca, and corners with 2 Ca and 10 Pd (Pd–As–Pd 102 to 125°). Through its 4 As, Pd2 shares edges with 4 Ca and 6 Pd, and corners with 8 Ca and 4 Pd (Pd–As–Pd 125°).", "No lower state came from starting with parallel spins."]}, "run_times": {"relaxation_and_ground_state": ["r²SCAN single point, 5 runs (9 atoms): from 14 s (64 k-points, spin-polarised) to 26 s (576 k-points) on 4 vCPUs (AMD EPYC), summing to 97 s.", "r²SCAN relaxation (9 atoms, 243 k-points, 4 steps): 24 s on 4 vCPUs (AMD EPYC).", "r²SCAN single point with band energies (9 atoms, 243 k-points, bands at 119 k-points): 44 s on 4 vCPUs (AMD EPYC).", "Together these used 11 vCPU-minutes."]}}